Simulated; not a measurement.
{"material": "Pnma IrGe(101) on Pm-3m RuAl(111)", "family": "joints between two conductors", "design": {"substrate": "RuAl", "film": "IrGe", "fit": 1}, "method": "One abrupt interface between two stoichiometric slabs in vacuum, at 0 K, with the film strained to the substrate. Indices are on the axes of each space group's standard setting. Each crystal was relaxed beforehand in r²SCAN+rVV10 in VASP. The learned potential PET-MAD ranked its faces and endings, and with D3 chose the arrangement, and but for magnetic metals and some other magnets set the film's thinning and inner displacements and each slab's far face, which DFT holds as they are. r²SCAN+rVV10 in our DFT code (PAW, 480 eV, dipole correction) relaxed up to 6 Å on each side of the interface, and the same atoms of each slab alone, for up to three pairs of endings. The values are those of the pair with the highest work of separation less the cost of its two cuts, which is the potential's less what the bare slabs gain in DFT.", "check_against_measurements": {"summary": "The works were compared with published values for 30 pairs. The 6 pairs of solid elements, whose values rest on estimated surface energies, were 0.27 J/m² off (root mean square), but the 24 of a metal on a carbide, nitride or boride, mostly measured as liquid drops and then raised by 28% (the median by which the solid metals' calculated surface energies exceed their liquids' measured surface tensions), were 1.3 J/m² too high on average, and their differences hardly beat predicting none (1.15 against 1.26 J/m²). The work functions of 41 faces, nearly all of elements, were 0.31 eV off, and 0.11 eV too low on average. Works between other compounds, and the distance, are unchecked. About a fifth of the library was added after this comparison: most of its magnets, ordered alloys and semimetals, every crystal of over 24 atoms, and those with Pr, Nd or a noble gas.", "properties": {"work of separation": {"bar": "missed, with an error in a change of 1.18 J/m², against a bar of 0.45 and 1.44 for predicting no change", "least_change_taken_as_resolved": "1.45 J/m²"}, "contact potential": {"bar": "missed, with an error in a change of 0.41 eV, against a bar of 0.30 and 0.82 for predicting no change", "least_change_taken_as_resolved": "0.45 eV"}}}, "warnings": ["Nothing tests how far the two crystals would react in time, or whether this interface could be grown. Other faces, endings or oxygen contents can give very different values."], "caution": "Some of these results are doubtful; see the notes after them.", "substrate": {"formula": "RuAl", "space_group": "Pm-3m", "lattice_lengths_A": [2.979, 2.979, 2.979], "face": "(111)", "cells_in_the_ending": 1, "outer_planes_before_relaxing": "Ru, Al at 0.9 Å, Ru at 1.7 Å, Al at 2.6 Å", "on_the_relaxed_bare_face": "each element's outermost atom lies at a depth of 0.0 Å for Ru and 0.7 Å for Al", "bare_work_function_eV": 4.56}, "film": {"formula": "IrGe", "space_group": "Pnma", "lattice_lengths_A": [5.56, 3.551, 6.255], "face": "(101)", "cells_in_the_ending": 1, "outer_planes_before_relaxing": "Ge, Ir₂Ge at 0.7 Å, Ir₂Ge at 2.5 Å", "on_the_relaxed_bare_face": "each element's outermost atom lies at a depth of 0.0 Å for Ge and 0.7 Å for Ir", "note": "The lattice lengths are the unstrained crystal's, and the bare levels the strained film's.", "bare_work_function_eV": 4.96}, "fit": "2 cells of IrGe(101) on 4 of RuAl(111), with [010] along [1-21], in 61.5 Å² and 104 atoms; the film is strained by +2.7% and +0.7% in the plane and −1.3% along its normal", "values": {"work_of_separation_J_per_m2": 4.64, "shortest_distance_across_A": 2.47, "contact_potential_eV": 0.39}, "standard_errors": {}, "definitions": {"work_of_separation_J_per_m2": "The energy to part the interface into two relaxed slabs, with the film still strained.", "shortest_distance_across_A": "The shortest distance between an atom of the substrate and one of the film.", "contact_potential_eV": "The film's work function less the substrate's, on the bare faces that join."}, "search": ["the learned potential PET-MAD, with D3's dispersion, relaxed 32 placings of 2 pairs of endings, and has a work of separation of 4.62 J/m² for this one", "RuAl ends, before relaxing and in one cell of its face, in Ru, Al at 0.9 Å, Ru at 1.7 Å, Al at 2.6 Å", "IrGe ends, before relaxing and in one cell of its face, in Ge, Ir₂Ge at 0.7 Å, Ir₂Ge at 2.5 Å"], "other_endings": ["in the same DFT with RuAl ending in Al, Ru at 0.9 Å, Al at 1.7 Å, Ru at 2.6 Å, which ranks 0.79 J/m² behind: contact potential +0.31 eV and work of separation 3.85 J/m², with a bare work function of 4.65 eV for RuAl and Ge–Ru nearest across (its joined cell's furthest atom, of Ir, moved 1.46 Å; less sure, for a rearranged joined cell and a rearranged bare slab)"], "bonding": "shortest distance across 2.47 Å (Ge–Ru, the film's atom first); contacts within 1.17 times their covalent radii and 0.7 Å of both atoms' shortest: Ge–Ru 21.1 per nm² at 2.47–2.74 Å, Ir–Ru 22.8 per nm² at 2.49–3.08 Å, Ir–Al 4.9 per nm² at 2.50–2.87 Å", "structure": {"cell_A": [[0.0, 7.296, 0.0], [-8.425, 0.0, 0.0], [0.0, 0.0, 38.4]], "symbols": "Al Ru Al Ru Al Ru Al Ru Al Ru Al Ru Al Ru Al Ru Al Ru Al Ru Al Ru Al Ru Al Ru Al Ru Al Ru Al Ru Al Ru Al Ru Al Ru Al Ru Al Ru Al Ru Al Ru Al Ru Al Ru Al Ru Al Ru Al Ru Ge Ge Ir Ir Ir Ir Ge Ge Ge Ge Ir Ir Ir Ir Ge Ge Ge Ge Ir Ir Ir Ir Ge Ge Ge Ge Ir Ir Ir Ir Ge Ge Ge Ge Ir Ir Ir Ir Ge Ge Ge Ge Ir Ir Ir Ir Ge Ge", "substrate_atoms": 56, "positions_from_the_learned_potential_A": [[-2.11, 1.21, 7.6], [-6.32, 3.65, 8.31], [-4.21, 2.43, 9.22], [-2.11, 1.22, 10.08], [-6.32, 3.65, 10.91], [-4.21, 2.43, 11.78], [-2.11, 1.22, 12.63], [-6.32, 3.64, 13.49], [-4.21, 2.43, 14.37], [-2.11, 1.23, 15.2], [-6.31, 3.64, 16.1], [-4.21, 2.43, 17.02], [-2.14, 1.27, 17.75], [-4.2, 0.02, 18.69], [-4.21, 4.86, 7.6], [-0.0, 7.29, 8.31], [-6.32, 6.08, 9.22], [-4.21, 4.86, 10.08], [-0.0, 7.3, 10.91], [-6.32, 6.08, 11.78], [-4.21, 4.86, 12.63], [-8.42, 0.0, 13.47], [-6.32, 6.08, 14.34], [-4.22, 4.86, 15.17], [-0.0, 0.0, 15.98], [-6.32, 6.09, 16.97], [-4.21, 4.83, 17.62], [-6.19, 3.6, 18.87], [-6.32, 1.21, 7.6], [-2.11, 3.65, 8.31], [-8.42, 2.43, 9.22], [-6.32, 1.22, 10.08], [-2.11, 3.65, 10.91], [-8.42, 2.43, 11.78], [-6.32, 1.22, 12.63], [-2.11, 3.65, 13.49], [-8.42, 2.43, 14.36], [-6.31, 1.23, 15.2], [-2.1, 3.65, 16.08], [-8.41, 2.41, 17.0], [-6.3, 1.25, 17.72], [-0.06, 7.25, 18.49], [-8.42, 4.86, 7.6], [-4.21, 7.29, 8.31], [-2.11, 6.08, 9.22], [-0.0, 4.86, 10.08], [-4.21, 7.3, 10.91], [-2.11, 6.08, 11.78], [0.0, 4.86, 12.63], [-4.21, 0.0, 13.49], [-2.1, 6.08, 14.34], [-8.42, 4.85, 15.19], [-4.22, 0.01, 16.06], [-2.13, 6.09, 16.93], [-8.4, 4.83, 17.66], [-2.11, 3.69, 18.76], [-0.97, 0.79, 30.8], [-4.52, 0.79, 30.23], [-2.73, 2.61, 30.12], [-7.01, 0.79, 29.94], [-5.12, 2.62, 28.5], [-0.97, 0.79, 28.37], [-7.65, 2.62, 28.42], [-2.7, 2.62, 27.69], [-4.84, 0.79, 26.81], [-8.3, 0.8, 26.11], [-6.6, 2.62, 26.08], [-2.4, 0.8, 26.02], [-0.48, 2.72, 24.32], [-4.68, 0.84, 24.22], [-2.95, 2.61, 24.39], [-6.35, 2.65, 23.66], [-0.49, 0.83, 22.92], [-3.35, 0.94, 22.01], [-1.74, 2.69, 21.6], [-5.39, 7.14, 21.44], [-3.92, 2.23, 19.78], [-7.93, 0.53, 20.85], [-6.14, 2.16, 20.91], [-0.09, 2.48, 19.48], [-0.97, 4.44, 30.8], [-4.52, 4.44, 30.23], [-2.73, 6.26, 30.12], [-7.01, 4.44, 29.94], [-5.12, 6.27, 28.5], [-0.97, 4.44, 28.37], [-7.65, 6.27, 28.42], [-2.7, 6.27, 27.69], [-4.84, 4.44, 26.81], [-8.3, 4.45, 26.11], [-6.6, 6.27, 26.08], [-2.4, 4.44, 26.02], [-0.42, 6.18, 24.33], [-4.66, 4.43, 24.34], [-2.96, 6.28, 24.26], [-6.37, 6.28, 23.59], [-0.07, 4.43, 22.63], [-3.44, 4.28, 22.24], [-1.92, 6.22, 21.91], [-6.1, 4.39, 21.89], [-4.14, 5.04, 20.09], [-8.41, 4.91, 20.22], [-6.38, 6.09, 19.44], [-2.05, 6.17, 19.43]], "relaxed_positions_A": [[-2.11, 1.21, 7.6], [-6.32, 3.65, 8.31], [-4.21, 2.43, 9.22], [-2.11, 1.22, 10.08], [-6.32, 3.65, 10.91], [-4.21, 2.43, 11.78], [-2.11, 1.22, 12.63], [-6.32, 3.65, 13.51], [-4.21, 2.43, 14.37], [-2.11, 1.24, 15.22], [-6.32, 3.65, 16.12], [-4.21, 2.45, 17.05], [-2.15, 1.27, 17.76], [-4.2, 0.02, 18.69], [-4.21, 4.86, 7.6], [0.0, 7.29, 8.31], [-6.32, 6.08, 9.22], [-4.21, 4.86, 10.08], [-0.0, 7.3, 10.91], [-6.32, 6.08, 11.78], [-4.21, 4.86, 12.63], [-8.42, 0.02, 13.47], [-6.32, 6.09, 14.35], [-4.22, 4.86, 15.18], [-0.01, 0.01, 15.96], [-6.32, 6.12, 16.97], [-4.22, 4.84, 17.64], [-6.22, 3.64, 18.91], [-6.32, 1.21, 7.6], [-2.11, 3.65, 8.31], [-8.42, 2.43, 9.22], [-6.32, 1.22, 10.08], [-2.11, 3.65, 10.91], [-8.42, 2.43, 11.78], [-6.32, 1.22, 12.63], [-2.11, 3.66, 13.51], [-8.43, 2.43, 14.37], [-6.31, 1.24, 15.21], [-2.1, 3.66, 16.1], [-8.42, 2.4, 17.04], [-6.29, 1.27, 17.74], [-0.03, 7.24, 18.48], [-8.42, 4.86, 7.6], [-4.21, 7.29, 8.31], [-2.11, 6.08, 9.22], [-0.0, 4.86, 10.08], [-4.21, 7.3, 10.91], [-2.11, 6.08, 11.78], [0.0, 4.86, 12.63], [-4.21, 0.01, 13.51], [-2.1, 6.1, 14.35], [-8.42, 4.85, 15.19], [-4.21, 0.02, 16.07], [-2.12, 6.09, 16.94], [-8.4, 4.83, 17.65], [-2.12, 3.7, 18.77], [-0.98, 0.82, 30.82], [-4.53, 0.82, 30.26], [-2.74, 2.64, 30.14], [-7.02, 0.82, 29.97], [-5.13, 2.64, 28.52], [-0.98, 0.82, 28.4], [-7.66, 2.64, 28.45], [-2.71, 2.64, 27.72], [-4.86, 0.82, 26.83], [-8.31, 0.82, 26.14], [-6.61, 2.64, 26.11], [-2.42, 0.82, 26.05], [-0.49, 2.74, 24.33], [-4.69, 0.83, 24.24], [-2.97, 2.63, 24.42], [-6.38, 2.67, 23.69], [-0.5, 0.86, 22.92], [-3.36, 0.95, 22.03], [-1.78, 2.72, 21.58], [-5.4, 7.14, 21.48], [-3.92, 2.24, 19.8], [-7.92, 0.5, 20.86], [-6.15, 2.16, 20.95], [-0.08, 2.48, 19.52], [-0.98, 4.47, 30.82], [-4.53, 4.46, 30.26], [-2.74, 6.28, 30.14], [-7.02, 4.46, 29.97], [-5.13, 6.29, 28.52], [-0.98, 4.47, 28.4], [-7.66, 6.29, 28.45], [-2.71, 6.29, 27.72], [-4.86, 4.47, 26.83], [-8.31, 4.47, 26.14], [-6.61, 6.29, 26.11], [-2.42, 4.47, 26.05], [-0.43, 6.21, 24.36], [-4.68, 4.46, 24.37], [-2.96, 6.29, 24.31], [-6.39, 6.29, 23.62], [-0.11, 4.47, 22.66], [-3.48, 4.31, 22.27], [-1.95, 6.23, 21.92], [-6.13, 4.41, 21.9], [-4.15, 5.07, 20.12], [-8.44, 4.9, 20.23], [-6.38, 6.09, 19.46], [-2.04, 6.18, 19.45]], "largest_force_eV_per_A": 0.029}, "notes_on_the_results": {"warnings": ["The joined cell has rearranged, moving an atom of Ge in IrGe by 1.6 Å, and another search could end elsewhere.", "Alone, the slab of IrGe has rearranged, moving an atom of Ge by 1.2 Å. Its bare levels are that slab's, and the work is measured against it."]}, "run_times": ["structure search with the learned potential PET-MAD and D3 (104 atoms): 236 s on 16 vCPUs (AMD EPYC).", "r²SCAN+rVV10 relaxation of a slab in our DFT code, 5 runs (48 to 104 atoms): 58 to 484 s each on 16 vCPUs (AMD EPYC, Intel Xeon).", "r²SCAN+rVV10 single point of a slab in our DFT code, 5 runs (48 to 104 atoms): 57 to 393 s each on 16 vCPUs (AMD EPYC, Intel Xeon)."]}